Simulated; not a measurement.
{"series": "A free film of a compound in the phase rutile (P4₂/mnm) with (110) faces, 4 layers of cations thick, at +2% biaxial strain, bare", "what_changes": "the compound", "about": "These values are gathered from the members' own records, and the series may have further members that aren't given here. A pair of members is compared in the methods that have both. The methods disagree on it if two put it in opposite orders, each by more than any stated margin, and it's otherwise too close to tell if one is within that margin. Signs are counted likewise. A percentage is null where the mean size is within the margin. Agreement between methods doesn't show that they're right.", "quantities": [{"quantity": "the mean surface energy of its two faces, in J/m²", "methods_and_checks": ["Single points, in VASP unless another code is named, on r²SCAN+rVV10 structures that the learned potential PET-MAD searched, at 0 K with static nuclei. One-shot HSE06 is HSE06's energy and levels on r²SCAN+rVV10's orbitals, without self-consistency. r²SCAN+rVV10's bare surface energies, as means over Wulff shapes, against 17 measured on oxides, nearly all by calorimetry on powders: 28% off on average (our mark is 25%), and 7 are too large in size; the changes between them are 79% off (mark 50%), and 37 of 49 go the right way. This missed our marks. The measurements disagree too: monoclinic ZrO2 has 3.45 J/m² by its heat of solution (Radha et al., 2009), and 1.93 by that of adsorbing water (Drazin and Castro, 2015). r²SCAN+rVV10's shifts of the outer atoms, against 18 from diffraction on TiO2, Al2O3, MgO and ZnO: 64% off on average (our mark is 40%), and 12 are too large in size; 16 of 18 have the right sign. This missed our marks. A search with twice the effort, from another seed, found a lower form, by over 0.02 J/m², in 0 of 40 bare films that keep their phase. The largest gain was 0.00 J/m², or 0% of their mean surface energy. The records give the forms so found, but a film with no such start may have missed as much."], "members": [{"member": "TiO2", "r²SCAN+rVV10": 0.844, "r²SCAN": 0.62, "PBEsol": 0.539, "LDA": 0.755, "one-shot HSE06": 0.471, "HSE06": 0.489}, {"member": "SnO2", "r²SCAN+rVV10": 1.499, "r²SCAN": 1.296, "PBEsol": 1.133, "LDA": 1.334, "one-shot HSE06": 1.214}, {"member": "GeO2", "r²SCAN+rVV10": 1.424, "r²SCAN": 1.171, "PBEsol": 1.017, "LDA": 1.28, "one-shot HSE06": 1.048}], "agreement": {"margin": 0.02, "all methods": {"on_each_member's_sign": {"agree": 3, "disagree": 0}, "on_each_pair's_order": {"agree": 3, "disagree": 0}}, "r²SCAN against r²SCAN+rVV10": {"on_each_member's_sign": {"agree": 3, "disagree": 0}, "on_each_pair's_order": {"agree": 3, "disagree": 0}, "mean_difference": -0.227, "mean_absolute_difference_as_percent_of_the_mean_size": 18.1, "mean_absolute_difference_in_changes_between_members_as_percent_of_their_mean_size": 7.6}, "PBEsol against r²SCAN+rVV10": {"on_each_member's_sign": {"agree": 3, "disagree": 0}, "on_each_pair's_order": {"agree": 3, "disagree": 0}, "mean_difference": -0.359, "mean_absolute_difference_as_percent_of_the_mean_size": 28.6, "mean_absolute_difference_in_changes_between_members_as_percent_of_their_mean_size": 15.6}, "LDA against r²SCAN+rVV10": {"on_each_member's_sign": {"agree": 3, "disagree": 0}, "on_each_pair's_order": {"agree": 3, "disagree": 0}, "mean_difference": -0.133, "mean_absolute_difference_as_percent_of_the_mean_size": 10.6, "mean_absolute_difference_in_changes_between_members_as_percent_of_their_mean_size": 11.6}, "one-shot HSE06 against r²SCAN+rVV10": {"on_each_member's_sign": {"agree": 3, "disagree": 0}, "on_each_pair's_order": {"agree": 3, "disagree": 0}, "mean_difference": -0.345, "mean_absolute_difference_as_percent_of_the_mean_size": 27.4, "mean_absolute_difference_in_changes_between_members_as_percent_of_their_mean_size": 13.9}}}, {"quantity": "the film's energy over the compound's usual crystal, in meV per cation", "methods_and_checks": ["Single points, in VASP unless another code is named, on r²SCAN+rVV10 structures that the learned potential PET-MAD searched, at 0 K with static nuclei. One-shot HSE06 is HSE06's energy and levels on r²SCAN+rVV10's orbitals, without self-consistency. r²SCAN+rVV10's bare surface energies, as means over Wulff shapes, against 17 measured on oxides, nearly all by calorimetry on powders: 28% off on average (our mark is 25%), and 7 are too large in size; the changes between them are 79% off (mark 50%), and 37 of 49 go the right way. This missed our marks. The measurements disagree too: monoclinic ZrO2 has 3.45 J/m² by its heat of solution (Radha et al., 2009), and 1.93 by that of adsorbing water (Drazin and Castro, 2015). r²SCAN+rVV10's shifts of the outer atoms, against 18 from diffraction on TiO2, Al2O3, MgO and ZnO: 64% off on average (our mark is 40%), and 12 are too large in size; 16 of 18 have the right sign. This missed our marks. A search with twice the effort, from another seed, found a lower form, by over 0.02 J/m², in 0 of 40 bare films that keep their phase. The largest gain was 0.00 J/m², or 0% of their mean surface energy. The records give the forms so found, but a film with no such start may have missed as much."], "members": [{"member": "TiO2", "r²SCAN+rVV10": 310.2, "r²SCAN": 232.0, "PBEsol": 217.6, "LDA": 322.2, "one-shot HSE06": 204.0, "HSE06": 208.4}, {"member": "SnO2", "r²SCAN+rVV10": 569.5, "r²SCAN": 489.6, "PBEsol": 421.8, "LDA": 528.3, "one-shot HSE06": 480.6}, {"member": "GeO2", "r²SCAN+rVV10": 460.4, "r²SCAN": 377.8, "PBEsol": 321.2, "LDA": 434.3, "one-shot HSE06": 359.7}], "agreement": {"margin": 3.0, "all methods": {"on_each_member's_sign": {"agree": 3, "disagree": 0}, "on_each_pair's_order": {"agree": 3, "disagree": 0}}, "r²SCAN against r²SCAN+rVV10": {"on_each_member's_sign": {"agree": 3, "disagree": 0}, "on_each_pair's_order": {"agree": 3, "disagree": 0}, "mean_difference": -80.2, "mean_absolute_difference_as_percent_of_the_mean_size": 18.0, "mean_absolute_difference_in_changes_between_members_as_percent_of_their_mean_size": 1.7}, "PBEsol against r²SCAN+rVV10": {"on_each_member's_sign": {"agree": 3, "disagree": 0}, "on_each_pair's_order": {"agree": 3, "disagree": 0}, "mean_difference": -126.0, "mean_absolute_difference_as_percent_of_the_mean_size": 28.3, "mean_absolute_difference_in_changes_between_members_as_percent_of_their_mean_size": 21.2}, "LDA against r²SCAN+rVV10": {"on_each_member's_sign": {"agree": 3, "disagree": 0}, "on_each_pair's_order": {"agree": 3, "disagree": 0}, "mean_difference": -18.4, "mean_absolute_difference_as_percent_of_the_mean_size": 5.9, "mean_absolute_difference_in_changes_between_members_as_percent_of_their_mean_size": 20.5}, "one-shot HSE06 against r²SCAN+rVV10": {"on_each_member's_sign": {"agree": 3, "disagree": 0}, "on_each_pair's_order": {"agree": 3, "disagree": 0}, "mean_difference": -98.6, "mean_absolute_difference_as_percent_of_the_mean_size": 22.1, "mean_absolute_difference_in_changes_between_members_as_percent_of_their_mean_size": 6.7}}}, {"quantity": "the film's gap, in eV", "methods_and_checks": ["Single points, in VASP unless another code is named, on r²SCAN+rVV10 structures that the learned potential PET-MAD searched, at 0 K with static nuclei. One-shot HSE06 is HSE06's energy and levels on r²SCAN+rVV10's orbitals, without self-consistency. The crystals' ionisation energies in HSE06, one-shot or self-consistent, against 9 from photoemission on oxides and GaN: 7% off on average (our mark is 10%), and 3 are too large in size; the changes between them are 71% off (mark 50%), and 24 of 27 go the right way. This missed our marks. A search with twice the effort, from another seed, found a lower form, by over 0.02 J/m², in 0 of 40 bare films that keep their phase. The largest gain was 0.00 J/m², or 0% of their mean surface energy. The records give the forms so found, but a film with no such start may have missed as much. One-shot gaps are wider than self-consistent ones by 10% in TiO2, 32% in CeO2, and within 5% of them in our other compounds that had both."], "members": [{"member": "TiO2", "r²SCAN+rVV10": 2.63, "one-shot HSE06": 4.21, "HSE06": 3.8}, {"member": "SnO2", "r²SCAN+rVV10": 1.2, "one-shot HSE06": 2.16}, {"member": "GeO2", "r²SCAN+rVV10": 1.82, "one-shot HSE06": 2.97}], "agreement": {"margin": 0.05, "all methods": {"on_each_member's_sign": {"agree": 3, "disagree": 0}, "on_each_pair's_order": {"agree": 3, "disagree": 0}}, "one-shot HSE06 against r²SCAN+rVV10": {"on_each_member's_sign": {"agree": 3, "disagree": 0}, "on_each_pair's_order": {"agree": 3, "disagree": 0}, "mean_difference": 1.23, "mean_absolute_difference_as_percent_of_the_mean_size": 65.3, "mean_absolute_difference_in_changes_between_members_as_percent_of_their_mean_size": 43.4}}}, {"quantity": "the crystal's ionisation energy through the film's faces, as their mean, in eV", "methods_and_checks": ["Single points, in VASP unless another code is named, on r²SCAN+rVV10 structures that the learned potential PET-MAD searched, at 0 K with static nuclei. One-shot HSE06 is HSE06's energy and levels on r²SCAN+rVV10's orbitals, without self-consistency. The crystals' ionisation energies in HSE06, one-shot or self-consistent, against 9 from photoemission on oxides and GaN: 7% off on average (our mark is 10%), and 3 are too large in size; the changes between them are 71% off (mark 50%), and 24 of 27 go the right way. This missed our marks. A search with twice the effort, from another seed, found a lower form, by over 0.02 J/m², in 0 of 40 bare films that keep their phase. The largest gain was 0.00 J/m², or 0% of their mean surface energy. The records give the forms so found, but a film with no such start may have missed as much. One-shot gaps are wider than self-consistent ones by 10% in TiO2, 32% in CeO2, and within 5% of them in our other compounds that had both."], "members": [{"member": "TiO2", "r²SCAN+rVV10": 7.21, "one-shot HSE06": 7.9, "HSE06": 7.93}, {"member": "SnO2", "r²SCAN+rVV10": 8.06, "one-shot HSE06": 8.93}, {"member": "GeO2", "r²SCAN+rVV10": 8.34, "one-shot HSE06": 9.24}], "agreement": {"margin": 0.05, "all methods": {"on_each_member's_sign": {"agree": 3, "disagree": 0}, "on_each_pair's_order": {"agree": 3, "disagree": 0}}, "one-shot HSE06 against r²SCAN+rVV10": {"on_each_member's_sign": {"agree": 3, "disagree": 0}, "on_each_pair's_order": {"agree": 3, "disagree": 0}, "mean_difference": 0.82, "mean_absolute_difference_as_percent_of_the_mean_size": 10.4, "mean_absolute_difference_in_changes_between_members_as_percent_of_their_mean_size": 18.6}}}, {"quantity": "the mean surface stress, in N/m", "methods_and_checks": ["Single points, in VASP unless another code is named, on r²SCAN+rVV10 structures that the learned potential PET-MAD searched, at 0 K with static nuclei. One-shot HSE06 is HSE06's energy and levels on r²SCAN+rVV10's orbitals, without self-consistency. It hasn't been checked against measurements. A search with twice the effort, from another seed, found a lower form, by over 0.02 J/m², in 0 of 40 bare films that keep their phase. The largest gain was 0.00 J/m², or 0% of their mean surface energy. The records give the forms so found, but a film with no such start may have missed as much."], "members": [{"member": "TiO2", "r²SCAN+rVV10": -0.05}, {"member": "SnO2", "r²SCAN+rVV10": 0.97}, {"member": "GeO2", "r²SCAN+rVV10": 1.26}]}]}